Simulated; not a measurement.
{"formula": "V2CoPt3", "space_group": "Cmmm", "property": "relaxed structure and formation energy", "method": {"name": "r²SCAN", "program": "dft", "known_error": "On magnetic metals in our tests, it missed measured formation enthalpies by 0.08 eV per atom and volumes by 2% on average. Its competing phases and elements may have used any of our builds. Put on one zero, their energies agreed within 0.13 meV per atom in nine of ten, but about one magnetic run in fifty ended in another state."}, "notes": ["A learned potential took the relaxation's first steps, and DFT finished it. No distortion of lower symmetry was looked for, except any that an order of spins or orbitals brings, so the crystal may be unstable against one.", "The values with spin–orbit coupling rest on a further run, with no atom moved and the spins started along c. All the others leave it out.", "The hull is built from a list of measured and predicted phases of these elements, in the same method. Most of those were relaxed by a learned potential and then loosely by DFT, which in a few left the potential's cell as it was.", "In our tests the cohesive energies of 22 transition metals missed by 0.4 eV per atom on average, and a compound carries its elements' errors in proportion.", "The states at the Fermi level are averaged over about 0.1 eV.", "A label such as Pt1 counts that element's sites, in the structure's order.", "The formation energy is relative to bcc V, ferromagnetic fcc Co (lower in r²SCAN than its usual form) and fcc Pt.", "Our list of phases has no other structure of this formula, so none was compared.", "r²SCAN puts the magnetic metals Cr, Fe and Co too low in energy beside many of their compounds, so one that has been made can seem unstable, most of all where that element is among its competing phases. In our tests, the formation energies of CoSb, Co₂P, Zr₂Co, HfCo₂, FeGe, FeSi and Cr₃Si lay about 0.1 to 0.2 eV per atom above measured ones, but those of Pt's alloys with Cr or Fe (CrPt₃, FePt, FePt₃ and Fe₃Pt) lay about as far below.", "r²SCAN can give a metal moments that are too large, or that the real one lacks, and can choose the wrong order.", "r²SCAN's large moments on V made several metals' volumes over 5% too large in our tests."], "structure": {"cell": {"a": 3.833, "b": 11.501, "c": 3.812}, "sites": [["V", "4i", 0, 0.3367, 0], ["Co", "2a", 0, 0, 0], ["Pt", "2c", 0.5, 0, 0.5], ["Pt", "4j", 0, 0.1658, 0.5]], "relaxed_in": "r²SCAN", "before_relaxation": {"source": "a calculated one from the Alexandria database", "space_group": "Cmmm", "cell": {"a": 3.817, "b": 11.416, "c": 3.827}, "sites": [["V", "4i", 0, 0.3342, 0], ["Co", "2a", 0, 0, 0], ["Pt", "2c", 0.5, 0, 0.5], ["Pt", "4j", 0, 0.1669, 0.5]]}}, "values": {"formation_energy_eV_per_atom": -0.478, "energy_above_hull_meV_per_atom": 56, "cohesive_energy_eV_per_atom": 5.66, "band_gap_eV": 0.0, "states_at_fermi_level_per_eV_per_atom": 0.72, "unenhanced_sommerfeld_coefficient_mJ_per_K2_per_mol_of_atoms": 1.69, "density_g_per_cm3": 14.74, "volume_Å3_per_atom": 14.01, "magnetic_order": "antiferromagnetic", "kind_of_order_is_decided_in_this_method": true, "net_moment_μB_per_formula_unit": 0.0, "formation_energy_with_spin_orbit_eV_per_atom": -0.47, "band_gap_with_spin_orbit_eV": 0.0, "states_at_fermi_level_with_spin_orbit_per_eV_per_atom": 0.73, "dimensions_of_bonding": 3, "is_polar": false, "nearest_neighbours_Å": {"V–Co": 2.68, "V–Pt": 2.68, "Co–Pt": 2.7}, "neighbours": {"V": "8 Pt (2 at 2.68, 4 at 2.70 and 2 at 2.74 Å), 2 Co at 2.68 Å and 2 V at 2.77 Å [cuboctahedron]", "Co": "4 V at 2.68 Å and 8 Pt at 2.70 Å [cuboctahedron]", "Pt1": "4 V at 2.68 Å, 4 Co at 2.70 Å and 4 Pt at 2.70 Å [cuboctahedron]", "Pt2": "2 Co at 2.70 Å, 6 V (4 at 2.70 and 2 at 2.74 Å) and 4 Pt (2 at 2.70 and 2 at 2.73 Å) [cuboctahedron]"}, "shortest_distances_of_other_pairs_Å": {"Co–Co": 3.81}, "lowest_mixture_of_other_formulas": [{"formula": "VPt2", "space_group": "Immm", "share_of_atoms": 0.5, "formation_energy_eV_per_atom": -0.615, "structure_is_from": "the Materials Project"}, {"formula": "VPt", "space_group": "Pmma", "share_of_atoms": 0.333, "formation_energy_eV_per_atom": -0.678, "structure_is_from": "the Materials Project"}, {"formula": "Co", "share_of_atoms": 0.167}], "energy_above_that_mixture_meV_per_atom": 56}, "run_times": {"relaxation_and_ground_state": ["The learned potential PET-OMat, first guess at the structure, which DFT may not use (6 atoms): 7 s on 4 vCPUs (Intel Xeon).", "r²SCAN single point, 17 runs: from 7 s (6 atoms, 378 k-points, light settings) to 36 s (12 atoms, 189 k-points, spin-polarised, light settings) on 4 vCPUs, summing to 5.4 min.", "r²SCAN single point, 7 runs (12 atoms, spin-polarised): from 11 s (270 k-points, light settings) to 26 s (486 k-points) on 16 vCPUs (AMD EPYC), summing to 1.8 min.", "r²SCAN relaxation, 7 runs (spin-polarised): from 11 s (6 atoms, 480 k-points, 6 steps) to 54 s (12 atoms, 245 k-points, 6 steps) on 16 vCPUs, summing to 3.2 min.", "r²SCAN single point with band energies (12 atoms, 486 k-points, bands at 219 k-points, spin-polarised): 27 s on 16 vCPUs (AMD EPYC).", "r²SCAN single point with density of states (12 atoms, 120 k-points, 960-point k-mesh for the density of states, spin-polarised): 19 s on 16 vCPUs (AMD EPYC).", "r²SCAN+SOC single point with density of states (12 atoms, 120 k-points, 960-point k-mesh for the density of states): 57 s on 16 vCPUs (AMD EPYC).", "Together these used 2.1 vCPU-hours."]}}